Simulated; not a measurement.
{"step": "CHNH2* → CHNH* + H*", "face": "Al₃Sc(111)", "about": "Part of a network of reactions for the thermal atomic layer deposition of Al3Sc on itself. The slab was cut from the crystal at rev-vdW-DF2's lattice (a = 4.094 Å), and is 7.3 Å thick, with its lowest 50% of atoms held and Al and Sc outermost. In rev-vdW-DF2 it had the lowest surface energy of 9 endings of 5 low-index faces that aren't polar, each in its smallest cell, at chemical potentials midway between those of the film's equilibria with its two neighbouring solids. In rev-vdW-DF2's tests of this slab with Cl, CO and an adatom, a finer k-mesh than the energies' moved an energy of adsorption by up to 0.03 eV (2.3%), a wider cell (where the site was the same) by 0.04 eV (2.8%), and more held layers by 0.11 eV (7.6%), where the percentages are of those energies' mean size.", "method": "Plane-wave PAW DFT in our DFT code. rev-vdW-DF2 made the structures and vibrations, from starts that learned potentials proposed, and r²SCAN+rVV10, optB88-vdW and RPBE are single points on those structures. optB88-vdW is close kin to rev-vdW-DF2, so their agreement shows little, and RPBE has no dispersion, so it binds large fragments too weakly. A star marks what is adsorbed. Each fragment is alone in its cell on a clean face, where a film that grows is crowded and rough. Energies are electronic, with no zero-point energy unless they say so. The slab is Al48Sc16, with its lowest 32 atoms held, in a cell of 1.16 nm² by 22.5 Å, with a dipole correction. Its k-mesh is 2×2 shifted for structures and 3×3 shifted for energies, which are extrapolated from a Gaussian smearing of 0.2 eV. Each energy had a search for lower electronic states. rev-vdW-DF2's also tested for a magnet, and the other methods have spin only where it found one. Wavenumbers are with the slab held still, so by the reduced mass the stretch of a bond to one of its atoms is too low, by up to about half where that atom is much the lighter. Reactants and products are each at their lowest found, and apart, from runs that aren't among those timed here. Atoms count as bonded within 1.22 times the sum of their covalent radii plus 0.1 Å, and hollows of different stacking aren't told apart.", "search": "The learned potential PET-MAD began 18 scans and 40 guesses with the bonds half made, and refined the lowest, which it also tried at 24 other places. Another learned potential climbed from 32 copies of the lowest tops. DFT tried 3 of the lowest paths, and a lower one may exist. Moves between sites and conformers are taken to be faster than the step. One calculator jumped between all these structures, which is the likely cause of any warning on its trajectory's energy.", "known_errors": ["Against 15 barriers of small molecules on Ru, Rh, Ir and NiAl, derived from measurements (three are those of functionals that match molecular beams, one of them RPBE), the mean absolute error was 0.41 eV (46% of the mean size) in rev-vdW-DF2, 0.50 (55%) in r²SCAN+rVV10, 0.35 (39%) in optB88-vdW and 0.16 (18%) in RPBE. On average rev-vdW-DF2 put the 7 from the gas 0.56 eV (77%) too low, the 5 splittings on the surface 0.29 eV (31%) too low and the 3 recombinations 0.28 eV (22%) too high. In rev-vdW-DF2, 29 differences between them of over 0.2 eV (0.87 on average) were 58% off, and 86% had the right sign. So rev-vdW-DF2 missed our pass mark (0.2 eV and 25%, with differences under 50% off and 85% right in sign). RPBE met it. Trends between faces are barely tested. No measured case had a halogen, a precursor or a large ligand, or was on Mo or a silicide.", "A random 162 steps were searched again on PET-MAD alone, about three times as hard and from another seed. In rev-vdW-DF2 its top was over 0.1 eV lower (about 14% of a typical barrier) in 24, and that much higher in 11. Only 10 of the lower ones were converged saddles that lead to the products, and those were at most 0.5 eV lower.", "As a test of the program alone, VASP made r²SCAN+rVV10 single points on the same structures for 1099 steps of smaller fragments without spin. Its barriers differed from our DFT code's by a mean 0.004 eV (0.6% of their mean size), and by at most 0.03."], "outcome": "The top is a saddle that was converged on DFT's forces, with a negative curvature along its mode. DFT relaxations from its two sides gave the structures before and after it. Those could stop at 0.05 eV/Å, so either may be a shelf and no true minimum.", "top_above_the_reactants_eV": {"rev-vdW-DF2": 1.17, "r²SCAN+rVV10": 1.27, "optB88-vdW": 1.2, "RPBE": 1.23, "range": "0.10 eV, 8% of their mean size (0.10 eV without RPBE)"}, "reaction_energy_eV": {"rev-vdW-DF2": -0.24, "r²SCAN+rVV10": -0.23, "optB88-vdW": -0.29, "RPBE": -0.09, "range": "0.20 eV, 94% of their mean size (0.06 eV without RPBE)", "signs": "agree"}, "rates": {"about": "By transition-state theory, at kT/h over the highest in free energy of the top and the two sides, with no tunnelling, diffusion or count of equivalent paths. Where two fragments meet, a constant is per site, and is to be multiplied by both coverages. The adsorbate's atoms vibrate harmonically on a rigid slab, with imaginary modes and those under 50 cm⁻¹ raised to that, which understates the entropy of what is loosely bound.", "°C": [200, 300, 400], "forward": {"rev-vdW-DF2_zero_point_change_to_the_top_eV": -0.22, "rev-vdW-DF2_prefactor_over_the_top_at_300_°C_per_s": "9.9e+12", "log10_rate_constant_per_s": {"rev-vdW-DF2": [2.8, 4.6, 6.0], "r²SCAN+rVV10": [1.7, 3.7, 5.2], "optB88-vdW": [2.5, 4.4, 5.7], "RPBE": [2.1, 4.1, 5.5], "range": [1.1, 0.9, 0.8], "range_without_RPBE": [1.1, 0.9, 0.8]}}, "backward": {"rev-vdW-DF2_zero_point_change_to_the_top_eV": -0.07, "rev-vdW-DF2_prefactor_over_the_top_at_300_°C_per_s": "1.7e+13", "log10_rate_constant_per_s": {"rev-vdW-DF2": [-1.1, 1.5, 3.3], "r²SCAN+rVV10": [-2.1, 0.6, 2.6], "optB88-vdW": [-2.0, 0.8, 2.7], "RPBE": [-0.3, 2.2, 3.9], "range": [1.8, 1.6, 1.3], "range_without_RPBE": [1.0, 0.9, 0.7]}}}, "in_rev-vdW-DF2": {"apart": {"CHNH2*": "C to 2 Al and 1 Sc; N to 1 Sc", "CHNH*": "C to 1 Al and 1 Sc; N to 1 Al and 1 Sc", "H*": "H to 2 Al and 1 Sc"}, "along_the_path": {"before": {"eV_against_the_top_on_the_structures_mesh": -1.18, "parting_N3–H5_Å": 1.02, "bonded": "C to 2 Al and 1 Sc; N to 1 Sc"}, "top": {"eV_against_the_top_on_the_structures_mesh": 0.0, "parting_N3–H5_Å": 1.45, "bonded": "C to 2 Al and 1 Sc; N to 1 Sc; H to 1 Al and 1 Sc"}, "after": {"eV_against_the_top_on_the_structures_mesh": -0.79, "parting_N3–H5_Å": 2.74, "bonded": "C to 2 Al and 1 Sc; N to 1 Sc; H to 2 Al and 1 Sc"}}, "at_the_top": {"bonds_to_the_slab_Å": {"C1–Al(s)": [2.15, 2.17], "C1–Sc(s)": [2.34], "N3–Sc(s)": [2.09], "H5–Al(s)": [2.0], "H5–Sc(s)": [2.04]}, "own_bonds_Å": {"C1–H2": 1.1, "C1–N3": 1.4, "N3–H4": 1.02}, "bader_charge_e": -1.69, "bader_charges_e": {"C1": -0.76, "H2": 0.05, "N3": -1.09, "H4": 0.39, "H5": -0.27}, "work_function_eV": {"clean": 4.43, "with_it": 4.0}, "d_band_centre_of_the_bonded_atoms_when_clean_eV": 1.95, "largest_move_of_a_slab_atom_Å": 0.13, "wavenumbers_cm-1": "1312i 198 216 349 361 451 525 593 830 998 1083 1194 1255 2968 3434", "structure_Å": "C1 0.00 0.00 1.37; H2 0.07 -0.85 2.06; N3 0.17 1.27 1.92; H4 0.31 1.36 2.93; H5 1.40 1.82 1.36; Sc(s) -0.07 1.85 -0.07; Al(s) -1.61 -0.60 0.05; Al(s) 1.43 -0.67 -0.09; Al(s) 2.84 1.90 -0.02"}}, "run_times": ["a search for a fragment's poses with the learned potential PET-MAD (69 atoms): 180 s on 16 vCPUs (AMD EPYC).", "a search for a step's saddles with the learned potential PET-MAD (69 atoms): 807 s on 16 vCPUs (AMD EPYC).", "rev-vdW-DF2 search for a saddle and its ends in our DFT code, with the learned potential PET-MAD choosing the steps (69 atoms): 622 s on 16 vCPUs (AMD EPYC).", "rev-vdW-DF2 relaxation of a slab in our DFT code (64 atoms): 17 s on 16 vCPUs (AMD EPYC).", "rev-vdW-DF2 single point on a slab in our DFT code, with a search for lower electronic states, 3 runs (64 to 69 atoms): 12 to 240 s each on 16 vCPUs (AMD EPYC).", "r²SCAN+rVV10 single point on a slab in our DFT code, with a search for lower electronic states, 2 runs (64 to 69 atoms): 69 to 95 s each on 16 vCPUs (AMD EPYC).", "optB88-vdW single point on a slab in our DFT code, with a search for lower electronic states, 2 runs (64 to 69 atoms): 29 to 99 s each on 16 vCPUs (AMD EPYC, Intel Xeon).", "RPBE single point on a slab in our DFT code, with a search for lower electronic states, 2 runs (64 to 69 atoms): 25 s each on 16 vCPUs (AMD EPYC).", "searches for saddles and their ends with a learned potential, and not DFT (69 atoms): 16 s on one shared H100.", "rev-vdW-DF2 force constants of an adsorbate by finite differences in our DFT code (69 atoms): 369 s on 16 vCPUs (AMD EPYC)."]}